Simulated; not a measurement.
{"formula": "Ba4Au3Sn", "space_group": "Pmm2", "property": "relaxed structure and formation energy", "method": {"name": "r²SCAN", "program": "dft", "known_error": "On alloys and other crystals with few anions or none in our tests, it missed measured formation enthalpies by 0.05 eV per atom and volumes by 1.5% on average. Its competing phases and elements may have used any of our builds. Put on one zero, their energies agreed within 0.13 meV per atom in nine of ten, but about one magnetic run in fifty ended in another state."}, "notes": ["A learned potential took the relaxation's first steps, and DFT finished it. No distortion of lower symmetry was looked for, except any that an order of spins or orbitals brings, so the crystal may be unstable against one.", "The values with spin–orbit coupling rest on a further run, with no atom moved. All the others leave it out.", "The hull is built from a list of measured and predicted phases of these elements, in the same method. Most of those were relaxed by a learned potential and then loosely by DFT, which in a few left the potential's cell as it was.", "In our tests the cohesive energies of 22 transition metals missed by 0.4 eV per atom on average, and a compound carries its elements' errors in proportion.", "The states at the Fermi level are averaged over about 0.1 eV.", "A label such as Ba1 counts that element's sites, in the structure's order.", "The formation energy is relative to bcc Ba, fcc Au and grey Sn.", "Our list of phases has no other structure of this formula, so none was compared.", "r²SCAN puts grey tin, the reference for Sn, about 0.1 eV per atom too far below white tin, the metal (against the real difference in Mehl et al., arXiv:2010.07168). So a metal's formation energy can be about 0.1 eV too high for each Sn atom, as our fit to measured intermetallics also finds, with a wide scatter. That changes its energy above the hull only where elemental Sn is a competing phase."], "values": {"formation_energy_eV_per_atom": -0.747, "energy_above_hull_meV_per_atom": 56, "cohesive_energy_eV_per_atom": 3.46, "band_gap_eV": 0.0, "states_at_fermi_level_per_eV_per_atom": 0.65, "unenhanced_sommerfeld_coefficient_mJ_per_K2_per_mol_of_atoms": 1.53, "density_g_per_cm3": 7.4, "volume_Å3_per_atom": 35.33, "magnetic_order": "none", "formation_energy_with_spin_orbit_eV_per_atom": -0.744, "band_gap_with_spin_orbit_eV": 0.0, "states_at_fermi_level_with_spin_orbit_per_eV_per_atom": 0.67, "dimensions_of_bonding": 3, "is_polar": true, "nearest_neighbours_Å": {"Au–Sn": 2.97, "Au–Au": 2.99, "Ba–Au": 3.42}, "neighbours": {"Ba1": "3 Au (2 at 3.50 and 1 at 3.51 Å), 4 Sn at 3.54 Å and 6 Ba (2 at 4.21 and 4 at 4.38 Å)", "Ba2": "5 Au (1 at 3.42 and 4 at 3.53 Å), 2 Sn at 3.48 Å and 6 Ba (2 at 4.21 and 4 at 4.32 Å)", "Ba3": "7 Au (2 at 3.45, 1 at 3.50 and 4 at 3.51 Å) and 6 Ba (2 at 4.09 and 4 at 4.32 Å)", "Ba4": "6 Au (2 at 3.45 and 4 at 3.51 Å), 1 Sn at 3.61 Å and 6 Ba (2 at 4.09 and 4 at 4.38 Å)", "Au1 and Au2": "2 Au at 2.99 Å (110° apart) and 7 Ba at 3.42 to 3.51 Å", "Au3": "2 Sn at 2.97 Å (111° apart) and 7 Ba (3 at 3.50 and 4 at 3.53 Å)", "Sn": "2 Au at 2.97 Å (111° apart) and 7 Ba (2 at 3.48, 4 at 3.54 and 1 at 3.61 Å)"}, "lowest_mixture_of_other_formulas": [{"formula": "BaAu", "space_group": "Pnma", "share_of_atoms": 0.75, "formation_energy_eV_per_atom": -0.789, "structure_is_from": "the Materials Project"}, {"formula": "BaSn", "space_group": "Cmcm", "share_of_atoms": 0.25, "formation_energy_eV_per_atom": -0.846, "structure_is_from": "the Materials Project"}], "energy_above_that_mixture_meV_per_atom": 56}, "structure": {"cell": {"a": 4.78, "b": 4.908, "c": 12.05}, "sites": [["Ba", "1a", 0, 0, 0], ["Ba", "1b", 0, 0.5, 0.2834], ["Ba", "1c", 0.5, 0, 0.5023], ["Ba", "1d", 0.5, 0.5, 0.7735], ["Au", "1a", 0, 0, 0.709], ["Au", "1b", 0, 0.5, 0.5669], ["Au", "1c", 0.5, 0, 0.212], ["Sn", "1d", 0.5, 0.5, 0.073]], "relaxed_in": "r²SCAN", "before_relaxation": {"source": "a calculated one from the Alexandria database", "space_group": "Pmm2", "cell": {"a": 4.765, "b": 4.939, "c": 12.278}, "sites": [["Ba", "1a", 0, 0, 0], ["Ba", "1b", 0, 0.5, 0.2823], ["Ba", "1c", 0.5, 0, 0.5016], ["Ba", "1d", 0.5, 0.5, 0.7732], ["Au", "1a", 0, 0, 0.7105], ["Au", "1b", 0, 0.5, 0.5645], ["Au", "1c", 0.5, 0, 0.2148], ["Sn", "1d", 0.5, 0.5, 0.0684]]}}, "notes_on_the_results": {"notes": ["No lower state came from starting with parallel spins."]}, "run_times": {"relaxation_and_ground_state": ["The learned potential PET-MAD, first guess at the structure, which DFT may not use (8 atoms): 17 s on 4 vCPUs (AMD EPYC).", "r²SCAN single point, 4 runs (8 atoms): from 16 s (120 k-points, light settings) to 32 s (120 k-points, spin-polarised, light settings) on 4 vCPUs, summing to 1.8 min.", "r²SCAN relaxation, 2 runs (8 atoms, 6 steps): 17 s (128 k-points) and 29 s (336 k-points) on 16 vCPUs (AMD EPYC).", "r²SCAN single point with band energies (8 atoms, 168 k-points, bands at 158 k-points): 17 s on 16 vCPUs (AMD EPYC).", "r²SCAN single point with density of states (8 atoms, 72 k-points, 576-point k-mesh for the density of states): 14 s on 16 vCPUs (AMD EPYC).", "r²SCAN+SOC single point with density of states (8 atoms, 72 k-points, 576-point k-mesh for the density of states): 43 s on 16 vCPUs (AMD EPYC).", "Together these used 40 vCPU-minutes."]}}